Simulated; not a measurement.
{"subject": "A step of wet etching: the Zr–N bond of Zr(OH)₃–NHZr(OH)₃, attacked in water by HF, with 3 further water molecules", "context": "The cluster is a free molecule that stands for one site of the oxidised surface of a nitride of Zr, with no lattice to hold it. A metal starts with at most four neighbours here, fewer than it has in many solids, and so may react far more easily than its film. Its levels include its uptake of water, which is taken to be fast, so they aren't like for like with a nonmetal's. It can take up only the case's own few waters, which it shares with any second metal, so it may still have too few. The etchant is met in dilute HF. Clusters and etchants are crossed systematically, so this needn't be a workable etch, and one step's rate isn't a film's etch rate.", "cluster_smiles": "[OH][Zr]([OH])([OH])[NH:2][Zr:1]([OH])([OH])[OH]", "etchant_smiles": "[FH:3]", "numbered_atoms": "1 is the centre, 2 leaves it, and 3 or an atom like it attacks. Protons on N, O, S and halogens are free to move, so the names are of the starting forms.", "total_charge": 0, "method": {"search": "A learned potential (OrbMol-v2), with a correction for the solvent that we fitted to DFT, searched at random for the complexes, intermediates and saddles, with protons passing directly or by way of the other molecules. It kept only paths on which the named etchant breaks the named bond, though a water may bind the centre too, and which leave the cluster's other bonds whole. So an attack by another of the molecules, on another bond or on a capping group may be faster. It also left out structures with a further bridge to a metal, which can be much lower. Most of that search ran on a quicker network that we taught to copy the potential, which then refined the lowest. A second search tried more of the waters on each metal, and other ways of sharing them and their protons, at the minima and saddles of the likelier paths, and a third did so again at those that then seemed to decide the barrier. DFT converged those that seemed clearly lower, and ωB97M-V chose among them. B3LYP-D4 binds each of a metal's ligands about 10 kJ/mol more weakly than ωB97M-V. That, and its liking for H₃O⁺, were then allowed for in choosing those forms, the paths and the side wells. All structures are closed shells, so no path by way of radicals, or of the solid's own electrons and holes, was searched.", "structures_and_vibrations": "B3LYP-D4 in PySCF, in a C-PCM continuum of water with SMD's radii (but at least 2 Å for metals), then converged the lowest candidates, followed each saddle downhill to both its ends by relaxations in short steps, and gave the vibrations, by differences of its forces. Its basis is def2-SVP on H to F, and def2-TZVP on heavier atoms without the main groups' f functions, with diffuse functions on N, chalcogens and halogens. Every structure, vibration and energy here is from DFT or beyond. ", "energies": "Final energies are single points by PySCF, in the def2-TZVPD basis with density fitting, in SMD's continuum of water at 25 °C, with SMD18's radii for Br and I and at least 2 Å for each metal. Elements past Kr have def2's scalar-relativistic core potentials, and there is no other relativity, no spin–orbit coupling and no counterpoise correction. The second continuum is C-PCM, with 1.2 times the van der Waals radii (1.32 Å for H, and at least 2.4 Å for metals) and no surface tensions. The values in a vacuum are on the same structures. There most ions with two or more negative charges don't bind their last electrons, which only the basis holds in. CCSD(T) is a composite estimate of its basis limit in a vacuum, with ωB97M-V's solvation energy added: Hartree–Fock in quadruple zeta, MP2's correlation extrapolated from triple and quadruple zeta (both by PySCF), and Psi4's DLPNO-CCSD(T) less its local MP2 in triple zeta, with its normal cut-offs, but for a tight one on pairs and looser ones on triples. The bases are jun-cc-pV(n+d)Z for H, B to F and Al to Cl, cc-pwCVnZ for the d block, and aug-cc-pwCVnZ less its highest diffuse shell for the heavier p block, with core potentials from Cu on. The d block's outer cores and the heavier p block's d shells are correlated, and other cores are frozen. On 14 small reactions of ours, the local approximation was 0.014 eV (0.6% of their mean size) from canonical CCSD(T) on average, and at most 0.04 eV (3%), and bound every complex a little too weakly.", "charges_and_bond_orders": "Charges, Wiberg's bond orders (both in intrinsic atomic orbitals) and frontier levels are ωB97M-V's in SMD. Atoms are numbered by their lines in that point's own structure, and angles are in degrees.", "free_energies": "A free energy adds to each method's energy the zero-point and thermal terms of a rigid rotor and harmonic oscillator, with Grimme's free-rotor entropy for soft modes, at 1 mol/L. Each state is the lowest arrangement that was found for it, with no symmetry number or entropy of conformers, so values are for one bond. Changes of conformer and of hydrogen bonds, the moves of protons away from an intermediate's centre or within the reactants' and products' complexes, and a metal's uptake of water are all taken to be fast.", "barriers_and_rates": "The barrier is the largest rise in free energy along the path, from the separate reactants, their complex, or any intermediate that is reached before that rise's top. B3LYP-D4, with estimated thermal terms, judges which minima off the path are so reached. But where such a minimum seemed deep enough to raise the barrier, and its way in lay within about 30 kJ/mol of that top, ωB97M-V at 25 °C settles it for all methods. Every method's barrier is along the path that is lowest by ωB97M-V, which needn't be its own lowest. Rates are Eyring's, with no tunnelling or recrossing. The continuum is that of pure water at 25 °C at every temperature, which is a rough stand-in for a hot or concentrated bath, and its own entropy is counted in the energy. Bringing molecules together costs a gas's entropy here, so a barrier from the separate reactants probably grows too fast with temperature, by roughly 15 kJ/mol in 100 K, and these rates give no reliable activation energy."}, "known_errors": "These calculations missed their check against measurements, in every method. On 31 measured rates of molecules in water, ωB97M-V's barriers are 13 kJ/mol (17%) off on average, which is over a hundredfold in rate. It orders 49 of 53 clearly different pairs of molecules' rates rightly, but its differences are about as far off as the measured ones are large. Against 19 etch rates of Si, Ge and their compounds, each taken as one site's barrier, it's 27 kJ/mol (30%) off, and orders only 16 of 21 clear pairs rightly, so it doesn't predict selectivities. Its 22 activation energies are 30 kJ/mol (51%) too low on average. No molecule tested an oxidation, fluoride's attack on Si, or any bond of Si or Ge but Si–O, and nothing tested HfO₂, ZrO₂, a low-k film or any III–V compound but AlN. For metals, ωB97M-V's barriers are 15 kJ/mol (29%) too low on average for eight exchanges on dissolved Al and Ga. Against nine etch rates of metals' oxides they are 44 (54%) too low, and order only 8 of 14 clear pairs rightly. In our own tests, three new searches in place of the one, with an earlier and less thorough way of following them up, moved 102 barriers by 4 kJ/mol (6%) on average, 13 of them by over 10, and by at most 26. Converging and vibrating the structures again in a triple-zeta basis on every atom moved 21 smaller cases' barriers by 1.2 kJ/mol (1.4%) on average, and by at most 4. The forces leave out the grid's response. Adding it, on a finer grid, moved 34 structures' free energies by 0.3 kJ/mol on average (0.4% of a typical barrier), and by at most 3.", "separate_reactants": {"about": "The zero of every level is the cluster alone at 1 mol/L, and the etchant together with its waters at 1 mol/L, each in the continuum. The cluster's form has NH₂(Zr)(Zr) and O(Zr) in place of the named form's NH(Zr)(Zr) and OH(Zr), since none was found that is clearly lower by ωB97M-V. Its metal has taken up no more water there, so the other levels include any that it then binds.", "cluster": {"centre": "Zr6", "centre's_charge": 1.72, "centre's_neighbours": [{"atoms": "Zr6–N5", "group": "NH₂(Zr), which leaves", "length_ang": 2.279, "bond_order": 0.47, "charge": -0.98, "hydrogen_bonds_accepted": 0}, {"atoms": "Zr6–O7", "group": "OH", "length_ang": 2.017, "bond_order": 0.82, "charge": -0.89, "hydrogen_bonds_accepted": 0, "angle_from_the_leaving_atom": 110}, {"atoms": "Zr6–O8", "group": "O", "length_ang": 1.844, "bond_order": 1.51, "charge": -0.93, "hydrogen_bonds_accepted": 1, "angle_from_the_leaving_atom": 101}, {"atoms": "Zr6–O9", "group": "OH", "length_ang": 2.02, "bond_order": 0.82, "charge": -0.89, "hydrogen_bonds_accepted": 0, "angle_from_the_leaving_atom": 112}], "highest_filled_eV": -10.32, "lowest_empty_eV": 0.493}, "etchant_with_its_waters": {"molecules": "HF + 3 H₂O", "highest_filled_eV": -11.694}}, "mechanism": "binding first: the metal takes a new group, beside its waters or in place of one, and the bond breaks afterwards", "lowest_path_found": [{"point": "the reactants' complex", "molecules": "Zr₂H₁₄NO₉⁺ + F⁻", "free_energy_at_25_C_kJ_per_mol": {"ωB97M-V": -147.8, "PBE0-D3(BJ)": -122.1, "r²SCAN-D4": -138.7, "LC-ωPBE-D3(BJ)": -144.6, "ωB97M-V in C-PCM": -184.1}, "energy_without_thermal_terms_by_ωB97M-V_kJ_per_mol": -218.8, "centre": "Zr6", "centre's_charge": 1.71, "centre's_neighbours": [{"atoms": "Zr6–N5", "group": "NH₂(Zr), which leaves", "length_ang": 2.354, "bond_order": 0.39, "charge": -0.97, "hydrogen_bonds_accepted": 0}, {"atoms": "Zr6–O7", "group": "OH", "length_ang": 1.992, "bond_order": 0.9, "charge": -0.85, "hydrogen_bonds_accepted": 0, "angle_from_the_leaving_atom": 86}, {"atoms": "Zr6–O8", "group": "OH", "length_ang": 2.002, "bond_order": 0.87, "charge": -0.85, "hydrogen_bonds_accepted": 0, "angle_from_the_leaving_atom": 93}, {"atoms": "Zr6–O9", "group": "OH", "length_ang": 2.021, "bond_order": 0.83, "charge": -0.87, "hydrogen_bonds_accepted": 0, "angle_from_the_leaving_atom": 165}, {"atoms": "Zr6–O11", "group": "OH₂", "length_ang": 2.319, "bond_order": 0.31, "charge": -0.74, "hydrogen_bonds_accepted": 0, "angle_from_the_leaving_atom": 77}, {"atoms": "Zr6–O13", "group": "OH₂", "length_ang": 2.323, "bond_order": 0.31, "charge": -0.74, "hydrogen_bonds_accepted": 0, "angle_from_the_leaving_atom": 83}]}, {"point": "saddle 1", "what": "Between the two ends of its descents, Zr6–F10 forms.", "unstable_mode_per_cm": "108i", "that_mode_mostly_changes": ["Zr6–F10"], "free_energy_at_25_C_kJ_per_mol": {"ωB97M-V": -124.4, "PBE0-D3(BJ)": -97.6, "r²SCAN-D4": -117.5, "LC-ωPBE-D3(BJ)": -121.3, "ωB97M-V in C-PCM": -166.5}, "energy_without_thermal_terms_by_ωB97M-V_kJ_per_mol": -190.3, "centre": "Zr6", "centre's_charge": 1.79, "centre's_neighbours": [{"atoms": "Zr6–N5", "group": "NH₂(Zr), which leaves", "length_ang": 2.207, "bond_order": 0.57, "charge": -0.98, "hydrogen_bonds_accepted": 0}, {"atoms": "Zr6–O7", "group": "OH", "length_ang": 2.018, "bond_order": 0.78, "charge": -0.84, "hydrogen_bonds_accepted": 1, "angle_from_the_leaving_atom": 111}, {"atoms": "Zr6–O8", "group": "OH", "length_ang": 1.99, "bond_order": 0.91, "charge": -0.84, "hydrogen_bonds_accepted": 0, "angle_from_the_leaving_atom": 129}, {"atoms": "Zr6–O9", "group": "OH", "length_ang": 2.007, "bond_order": 0.86, "charge": -0.89, "hydrogen_bonds_accepted": 0, "angle_from_the_leaving_atom": 97}, {"atoms": "Zr6–F10", "group": "F", "length_ang": 3.006, "bond_order": 0.07, "charge": -0.7, "hydrogen_bonds_accepted": 2, "angle_from_the_leaving_atom": 70}, {"atoms": "Zr6–O13", "group": "OH₂", "length_ang": 2.326, "bond_order": 0.3, "charge": -0.74, "hydrogen_bonds_accepted": 0, "angle_from_the_leaving_atom": 75}], "other_imaginary_modes_counted_as_real_per_cm": ["45i"]}, {"point": "intermediate 1", "what": "an intermediate with the bond whole, and a new group other than water on the metal", "molecules": "Zr₂H₁₄NO₉F", "free_energy_at_25_C_kJ_per_mol": {"ωB97M-V": -197.2, "PBE0-D3(BJ)": -160.5, "r²SCAN-D4": -182.3, "LC-ωPBE-D3(BJ)": -192.8, "ωB97M-V in C-PCM": -257.8}, "energy_without_thermal_terms_by_ωB97M-V_kJ_per_mol": -256.3, "centre": "Zr6", "centre's_charge": 1.74, "centre's_neighbours": [{"atoms": "Zr6–N5", "group": "NH₂(Zr), which leaves", "length_ang": 2.348, "bond_order": 0.39, "charge": -0.97, "hydrogen_bonds_accepted": 0}, {"atoms": "Zr6–O7", "group": "OH", "length_ang": 2.028, "bond_order": 0.82, "charge": -0.88, "hydrogen_bonds_accepted": 0, "angle_from_the_leaving_atom": 169}, {"atoms": "Zr6–O8", "group": "OH", "length_ang": 2.095, "bond_order": 0.62, "charge": -0.87, "hydrogen_bonds_accepted": 1, "angle_from_the_leaving_atom": 81}, {"atoms": "Zr6–O9", "group": "OH₂", "length_ang": 2.32, "bond_order": 0.3, "charge": -0.74, "hydrogen_bonds_accepted": 0, "angle_from_the_leaving_atom": 85}, {"atoms": "Zr6–F10", "group": "F", "length_ang": 2.029, "bond_order": 0.6, "charge": -0.62, "hydrogen_bonds_accepted": 0, "angle_from_the_leaving_atom": 84}, {"atoms": "Zr6–O11", "group": "OH", "length_ang": 2.005, "bond_order": 0.86, "charge": -0.86, "hydrogen_bonds_accepted": 0, "angle_from_the_leaving_atom": 93}]}, {"point": "saddle 2", "what": "Between the two ends of its descents, Zr6–N5 breaks.", "unstable_mode_per_cm": "115i", "that_mode_mostly_changes": ["N5–Zr6"], "free_energy_at_25_C_kJ_per_mol": {"ωB97M-V": -141.1, "PBE0-D3(BJ)": -112.0, "r²SCAN-D4": -132.9, "LC-ωPBE-D3(BJ)": -135.3, "ωB97M-V in C-PCM": -187.2}, "energy_without_thermal_terms_by_ωB97M-V_kJ_per_mol": -202.6, "centre": "Zr6", "centre's_charge": 1.82, "centre's_neighbours": [{"atoms": "Zr6–N5", "group": "NH₂(Zr), which leaves", "length_ang": 3.378, "bond_order": 0.06, "charge": -0.97, "hydrogen_bonds_accepted": 0}, {"atoms": "Zr6–O7", "group": "OH", "length_ang": 1.984, "bond_order": 0.91, "charge": -0.84, "hydrogen_bonds_accepted": 0, "angle_from_the_leaving_atom": 178}, {"atoms": "Zr6–O8", "group": "OH", "length_ang": 2.065, "bond_order": 0.67, "charge": -0.86, "hydrogen_bonds_accepted": 1, "angle_from_the_leaving_atom": 71}, {"atoms": "Zr6–O9", "group": "OH", "length_ang": 1.998, "bond_order": 0.85, "charge": -0.87, "hydrogen_bonds_accepted": 0, "angle_from_the_leaving_atom": 65}, {"atoms": "Zr6–F10", "group": "F", "length_ang": 2.001, "bond_order": 0.66, "charge": -0.59, "hydrogen_bonds_accepted": 0, "angle_from_the_leaving_atom": 83}, {"atoms": "Zr6–O11", "group": "OH₂", "length_ang": 2.249, "bond_order": 0.36, "charge": -0.74, "hydrogen_bonds_accepted": 0, "angle_from_the_leaving_atom": 86}]}, {"point": "the products' complex", "molecules": "ZrH₉NO₅ + ZrH₅O₄F", "free_energy_at_25_C_kJ_per_mol": {"ωB97M-V": -236.6, "PBE0-D3(BJ)": -210.2, "r²SCAN-D4": -229.8, "LC-ωPBE-D3(BJ)": -236.3, "ωB97M-V in C-PCM": -288.8}, "energy_without_thermal_terms_by_ωB97M-V_kJ_per_mol": -298.1, "centre": "Zr6", "centre's_charge": 1.84, "centre's_neighbours": [{"atoms": "Zr6–N5", "group": "NH₃(Zr), which leaves", "length_ang": 6.369, "bond_order": 0, "charge": -0.81, "hydrogen_bonds_accepted": 0}, {"atoms": "Zr6–O1", "group": "OH", "length_ang": 2.038, "bond_order": 0.71, "charge": -0.85, "hydrogen_bonds_accepted": 1}, {"atoms": "Zr6–O8", "group": "OH", "length_ang": 1.967, "bond_order": 0.93, "charge": -0.88, "hydrogen_bonds_accepted": 0}, {"atoms": "Zr6–O9", "group": "OH₂", "length_ang": 2.262, "bond_order": 0.35, "charge": -0.74, "hydrogen_bonds_accepted": 0}, {"atoms": "Zr6–F10", "group": "F", "length_ang": 2.0, "bond_order": 0.67, "charge": -0.59, "hydrogen_bonds_accepted": 0}, {"atoms": "Zr6–O11", "group": "OH", "length_ang": 2.014, "bond_order": 0.82, "charge": -0.88, "hydrogen_bonds_accepted": 0}]}], "barrier": {"at_25_C_kJ_per_mol": {"ωB97M-V": 56.1, "PBE0-D3(BJ)": 48.5, "r²SCAN-D4": 49.4, "LC-ωPBE-D3(BJ)": 57.5, "ωB97M-V in C-PCM": 70.6}, "range_over_the_methods_kJ_per_mol": 22.1, "that_range_as_percent_of_ωB97M-V's_barrier": 39, "by_ωB97M-V_it_runs": "from intermediate 1 to saddle 2", "its_parts_by_ωB97M-V_kJ_per_mol": {"energy_in_a_vacuum": 74.8, "the_continuum": -21.2, "zero_point_energy": -0.2, "thermal_enthalpy": -3.0, "minus_T_times_entropy": 5.6}, "the_same_rise_by_the_structures'_B3LYP-D4_kJ_per_mol": 52.8}, "rates": [{"celsius": 25, "barrier_by_ωB97M-V_kJ_per_mol": 56.1, "log10_of_the_rate_per_second_with_1_mol_per_L_of_etchant": {"ωB97M-V": 3.0, "PBE0-D3(BJ)": 4.3, "r²SCAN-D4": 4.1, "LC-ωPBE-D3(BJ)": 2.7, "ωB97M-V in C-PCM": 0.4}}, {"celsius": 80, "barrier_by_ωB97M-V_kJ_per_mol": 57.2, "log10_of_the_rate_per_second_with_1_mol_per_L_of_etchant": {"ωB97M-V": 4.4, "PBE0-D3(BJ)": 5.5, "r²SCAN-D4": 5.4, "LC-ωPBE-D3(BJ)": 4.2, "ωB97M-V in C-PCM": 2.3}}], "net_reaction": {"about": "That bond's reaction with the neutral reagent, between separate molecules in the continuum with no explicit water, each at 1 mol/L but for water, which is pure. The form of [OH][Zr]([OH])([OH])[NH][Zr]([OH])([OH])[OH] that is used has NH₂(Zr)(Zr) and O(Zr) in place of the named form's NH(Zr)(Zr) and OH(Zr), since none was found that is clearly lower by ωB97M-V. The form of [NH2][Zr]([OH])([OH])[OH] that is used has NH₃(Zr) and O(Zr) in place of the named form's NH₂(Zr) and OH(Zr), since none was found that is clearly lower by ωB97M-V. Against eight measured equilibria, ωB97M-V's net reactions are 28 kJ/mol (109%) too favourable for the four in which HF replaces a borate's OH, and 6 (47%) off on average for the rest. Against the NBS tables (Wagman et al., J. Phys. Chem. Ref. Data 11, Suppl. 2, 1982), ωB97M-V in SMD hydrates a lone HF 14 kJ/mol (43%) too weakly, and a water 4 kJ/mol (16%) too strongly, which by itself makes the side with HF too high.", "smiles": "F + [OH][Zr]([OH])([OH])[NH][Zr]([OH])([OH])[OH] >> [NH2][Zr]([OH])([OH])[OH] + [OH][Zr]([OH])([OH])[F]", "free_energy_at_25_C_kJ_per_mol": {"ωB97M-V": -130.4, "PBE0-D3(BJ)": -124.3, "r²SCAN-D4": -131.0, "LC-ωPBE-D3(BJ)": -132.1, "CCSD(T)": -128.6, "ωB97M-V in C-PCM": -132.8}, "energy_without_thermal_terms_by_ωB97M-V_kJ_per_mol": -114.0}, "starts_in_the_search": 10990, "series": ["M(OH)₃–NHM(OH)₃, in which what changes is the element M", "Zr(OH)₃–NHZr(OH)₃ with each etchant"], "structures_ang": {"the separate cluster": ["O -0.404 -3.566 0.684", "Zr -0.203 -1.838 -0.260", "O 1.083 -1.861 -1.751", "O -1.962 -1.108 -0.717", "N 0.526 -0.231 1.050", "Zr 0.048 1.862 0.284", "O 1.466 2.462 -1.020", "O -1.546 1.562 -0.593", "O -0.195 3.187 1.789", "H 0.190 -4.330 0.630", "H 1.026 -1.439 -2.622", "H 0.091 -0.322 1.978", "H 1.539 -0.306 1.209", "H 1.348 2.499 -1.980", "H -1.959 -0.107 -0.762", "H -1.048 3.538 2.081"], "the reactants' complex": ["O 0.273 -0.828 -2.477", "Zr 1.004 0.849 -1.645", "O 1.425 2.473 -2.723", "O 2.838 0.141 -1.260", "N 0.646 0.930 0.521", "Zr 0.185 -1.107 1.607", "O 1.808 -1.799 0.684", "O 0.964 -0.468 3.337", "O -0.693 -2.786 2.310", "F -2.794 0.529 -0.159", "O -1.691 0.168 2.090", "O -1.097 1.735 -1.559", "O -1.150 -1.490 -0.256", "H -0.135 -0.916 -3.351", "H 2.278 2.633 -3.152", "H 3.603 0.557 -0.838", "H 1.504 1.239 0.990", "H 2.342 -1.305 0.032", "H 0.537 0.005 4.064", "H -1.368 -3.334 1.887", "H -0.679 -1.435 -1.126", "H -2.231 0.394 1.266", "H -0.067 1.619 0.776", "H -1.493 1.981 -2.409", "H -1.823 1.277 -1.009", "H -2.304 -0.245 2.719", "H -1.881 -0.816 -0.321"], "saddle 1": ["O -0.990 0.955 2.042", "Zr -1.270 -0.842 1.064", "O -0.882 -2.077 2.569", "O -3.250 -1.123 1.020", "N 1.002 -0.724 0.522", "Zr 1.822 0.726 -0.926", "O 0.357 1.488 -2.086", "O 3.371 1.960 -0.722", "O 2.886 -0.578 -2.019", "F 0.469 -1.540 -2.367", "O -1.071 -2.210 -0.671", "O -1.769 0.643 -0.695", "O 1.082 2.006 0.869", "H -0.854 0.929 3.001", "H -1.430 -2.673 3.097", "H -3.944 -1.134 0.348", "H 1.301 -1.663 0.241", "H 0.315 2.435 -2.290", "H 3.537 2.535 0.038", "H 2.222 -1.210 -2.374", "H 1.040 2.968 0.767", "H -1.903 -2.497 -1.078", "H 1.441 -0.562 1.437", "H -2.303 1.405 -0.421", "H -1.036 1.011 -1.264", "H -0.393 -1.937 -1.461", "H 0.250 1.708 1.360"], "intermediate 1": ["O 1.650 1.258 -0.043", "Zr 0.838 0.011 -1.467", "O 0.035 -0.391 -3.261", "O 2.315 -1.332 -1.396", "N -0.480 -1.242 -0.197", "Zr -1.130 -0.826 2.021", "O -1.431 -0.179 3.919", "O -1.771 0.964 1.142", "O 0.920 0.242 2.222", "F 0.042 -2.425 2.457", "O -2.814 -1.896 1.829", "O -0.951 1.446 -1.219", "O 1.860 1.665 -2.784", "H 1.613 2.225 -0.050", "H -0.243 0.159 -4.005", "H 2.434 -2.178 -1.849", "H -0.120 -2.201 -0.186", "H -0.932 0.475 4.426", "H -2.027 1.715 1.695", "H 1.263 0.683 1.378", "H 1.650 -0.292 2.572", "H -2.972 -2.847 1.756", "H -1.385 -1.305 -0.677", "H -1.340 1.341 -0.273", "H -1.685 1.309 -1.837", "H 2.646 2.124 -2.447", "H 2.017 1.500 -3.727"], "saddle 2": ["O 0.091 1.939 -2.911", "Zr -0.902 1.328 -0.831", "O -2.839 1.224 -1.386", "O -0.862 3.354 -0.676", "N -1.241 0.753 1.153", "Zr 0.537 -2.040 1.822", "O 1.537 -3.717 2.176", "O 1.816 -0.420 1.742", "O -1.340 -2.348 1.209", "F 0.072 -1.571 3.711", "O 1.043 -2.072 -0.369", "O 1.307 1.296 -0.137", "O -0.440 -0.529 -1.698", "H 0.464 2.827 -3.028", "H -3.289 0.410 -1.652", "H -0.568 4.034 -1.295", "H -0.584 0.897 1.921", "H 1.176 -4.606 2.040", "H 2.017 0.037 2.573", "H 0.719 1.328 -3.330", "H -1.815 -1.559 0.899", "H 1.965 -1.877 -0.599", "H -2.173 0.634 1.553", "H 1.547 0.645 0.604", "H 1.672 2.156 0.122", "H 0.451 -1.451 -0.959", "H -0.364 -0.671 -2.652"], "the products' complex": ["O -1.090 -2.353 -0.471", "Zr 0.543 1.650 -0.544", "O -0.755 0.031 -1.538", "O 1.493 -0.059 0.186", "N 2.059 1.196 -2.379", "Zr -1.835 -2.124 1.412", "O 1.847 3.014 0.154", "O -2.380 -0.274 1.800", "O 0.320 -1.596 1.849", "F -3.638 -2.888 1.003", "O -1.637 -3.295 3.038", "O -0.333 2.836 -1.924", "O -0.827 1.756 0.985", "H 0.805 -0.960 1.201", "H -0.882 -0.891 -1.158", "H 2.066 -0.636 -0.337", "H 1.681 0.494 -3.021", "H 2.558 2.857 0.791", "H -1.830 0.506 1.506", "H -0.334 -2.918 -0.688", "H 0.562 -1.334 2.751", "H -0.841 -3.331 3.587", "H 2.975 0.849 -2.080", "H -1.570 0.271 -2.003", "H -0.450 2.764 -2.880", "H 2.235 2.034 -2.941", "H -0.741 2.401 1.701"]}, "run_times": ["search by a learned potential (OrbMol-v2) plus a model of solvation (27 atoms): 592 s on 32 vCPUs (AMD EPYC).", "convergence of saddles, with the descents to their ends, by B3LYP-D4 in C-PCM water, in PySCF, 3 runs (27 atoms): 724 to 1,204 s each on 16 vCPUs (AMD EPYC, Intel Xeon).", "relaxation of the lowest candidates by B3LYP-D4 in C-PCM water, in PySCF, 5 runs (27 atoms): 510 to 625 s each on 16 vCPUs (AMD EPYC, Intel Xeon).", "search by a learned potential (OrbMol-v2) plus a model of solvation, 9 runs (10 to 27 atoms): 28 to 1,569 s each on 16 vCPUs (AMD EPYC, Intel Xeon).", "vibrations by B3LYP-D4 in C-PCM water, in PySCF, 6 runs (27 atoms): 591 to 864 s each on 32 vCPUs (AMD EPYC, Intel Xeon).", "def2-TZVPD single points in PySCF, in four functionals in SMD water, and in ωB97M-V also in C-PCM and a vacuum, 8 runs (27 atoms): 680 to 964 s each on 8 vCPUs (AMD EPYC).", "relaxation of the lowest candidates by B3LYP-D4 in C-PCM water, in PySCF, 2 runs (16 atoms): 398 to 1,975 s each on 8 vCPUs (AMD EPYC).", "vibrations by B3LYP-D4 in C-PCM water, in PySCF, 2 runs (16 atoms): 328 to 450 s each on 16 vCPUs (AMD EPYC, Intel Xeon).", "def2-TZVPD single points in PySCF, in four functionals in SMD water, and in ωB97M-V also in C-PCM and a vacuum, 7 runs (2 to 16 atoms): 11 to 587 s each on 4 vCPUs (AMD EPYC, Intel Xeon).", "relaxation of the lowest candidates by B3LYP-D4 in C-PCM water, in PySCF, 8 runs (2 to 11 atoms): 12 to 132 s each on 4 vCPUs (AMD EPYC, Intel Xeon).", "vibrations by B3LYP-D4 in C-PCM water, in PySCF, 5 runs (2 to 11 atoms): 7 to 144 s each on 4 vCPUs (AMD EPYC, Intel Xeon).", "search by a learned potential (OrbMol-v2) plus a model of solvation, 3 runs (2 to 10 atoms): 11 to 240 s each on 4 vCPUs (AMD EPYC)."]}